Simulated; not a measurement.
{"formula": "TbN", "space_group": "Fm-3m", "property": "Seebeck coefficient against doping and temperature", "of": {"carriers": "electrons"}, "method": {"name": "Boltzmann equation at a constant relaxation time, on HSE06's bands without spin–orbit coupling, as our own script fitted them to its levels and r²SCAN's", "program": "Our DFT code and BoltzTraP2 26.3.1", "known_error": "In our tests on 16 doped crystals with gaps under 1 eV in r²SCAN, it missed 66 measured coefficients by 20 μV/K in the median, and nine in ten by under 70. Those tests were with spin–orbit coupling."}, "notes": ["BoltzTraP2 interpolated the bands from 189 k-points that symmetry leaves distinct, and misses further points near the edges by about 2 meV.", "Each mass is that of one parabolic band with as many electrons and the same conductivity or Seebeck coefficient. Those are of the electrons alone, and count the undoped crystal's own among them.", "While one sign of carrier conducts, the coefficient depends on how the relaxation time changes with energy, and not on its length. The second set of values has scattering in proportion to the density of states, which in doped crystals missed measurements by more, nearly always falling short, and sometimes had the wrong sign.", "The highest power factor is sought among the dopings of 10¹⁷ to 10²¹ per cm³ that give the coefficient the carriers' own sign, and leave the Fermi level within 0.5 eV of the gap.", "Doping only moves the Fermi level in the static crystal's bands, which is crude at 10²¹ per cm³. Phonon drag and polarons are left out, and whether the crystal can be so doped or so heated isn't calculated.", "The remaining notes are on the crystal's structure and ground state.", "Tb is calculated as trivalent, with its 4f electrons held in the core, so their moment and levels are left out. Its PAW file is pslibrary's, regenerated with an added f projector that was set by agreement with VASP."], "caution": "Some of these results are doubtful; see the notes after them.", "values": {"net_doping_per_cm3": [1e+18, 1e+19, 1e+20, 1e+21], "seebeck_coefficient_microvolt_per_K": {"300 K": [-422, -230, -79, null], "600 K": [-513, -318, -140, null], "900 K": [-410, -369, -185, null]}, "seebeck_coefficient_with_scattering_by_density_of_states_microvolt_per_K": {"300 K": [-370, -183, -49, null], "600 K": [-461, -266, -97, null], "900 K": [-445, -316, -136, null]}, "conductivity_over_relaxation_time_1e18_per_ohm_m_s": {"300 K": [0.14, 1.4, 13, null], "600 K": [0.13, 1.3, 12, null], "900 K": [0.18, 1.2, 12, null]}, "undoped_seebeck_coefficient_microvolt_per_K": {"600 K": -260, "900 K": -177}, "undoped_seebeck_coefficient_with_scattering_by_density_of_states_microvolt_per_K": {"600 K": -528, "900 K": -380}, "undoped_conductivity_over_relaxation_time_1e18_per_ohm_m_s": {"600 K": 0.0049, "900 K": 0.12}, "undoped_carriers_of_each_sign_per_cm3": {"600 K": 2.5e+16, "900 K": 6.4e+17}, "fermi_level_above_the_conduction_band_bottom_eV": {"300 K": [-0.06, 0.0, 0.13, null], "600 K": [-0.18, -0.06, 0.11, null], "900 K": [-0.3, -0.14, 0.07, null]}, "conductivity_mass_in_electron_masses": {"300 K": [0.2, 0.21, 0.22, null], "600 K": [0.22, 0.22, 0.23, null], "900 K": [0.23, 0.23, 0.24, null]}, "seebeck_mass_in_electron_masses": {"300 K": [0.57, 0.57, 0.59, null], "600 K": [0.58, 0.59, 0.6, null], "900 K": [0.6, 0.6, 0.61, null]}, "highest_power_factor_over_relaxation_time_1e10_W_per_m_K2_s": {"300 K": 8.9, "600 K": 24, "900 K": 43}, "doping_at_that_power_factor_per_cm3": {"300 K": 4e+19, "600 K": 1e+20, "900 K": 2e+20}, "seebeck_coefficient_at_that_power_factor_microvolt_per_K": {"300 K": -132, "600 K": -138, "900 K": -138}, "gap_of_these_bands_eV": 0.79}, "structure": {"cell": {"a": 4.926}, "sites": [["Tb", "4a", 0, 0, 0], ["N", "4b", 0.5, 0.5, 0.5]], "relaxed_in": "r²SCAN", "starting_structure": "a measured one from the Crystallography Open Database"}, "ground_state": {"method": "r²SCAN", "program": "our DFT code", "energy_above_hull_meV_per_atom": 0, "magnetic_order_without_4f_moments": "none"}, "notes_on_the_results": {"notes": ["The bands are r²SCAN's, corrected by a fit to HSE06's own levels at 64 k-points. Near the edges the fit misses a point that is left out of it by about 1 meV, on average.", "The bands have a gap of 0.79 eV, against a gap of 0.31 eV in r²SCAN. The 4f electrons of Tb are held in the core. That leaves out their moments, which would scatter the carriers, and their levels, which may lie in the gap and trap them.", "Within 0.3 eV of their bottom, the conduction bands have minima at X (3 valleys). Valleys with a barrier of under 15 meV between them count as one.", "These bands leave out spin–orbit coupling, which our DFT code can't give with the PAW files that we made to hold 4f in the core. It would change the coefficient wherever it splits or moves a band's edge. In VASP's r²SCAN, the bands have a gap of 0.31 eV with it, and a gap of 0.36 eV without.", "The undoped crystal's own electrons and holes change the coefficient by 10 μV/K or more up to 10¹⁸ per cm³ at 900 K, and the second set's often at heavier doping and lower temperature too. Those values hang on the gap, and on giving electrons and holes the same relaxation time.", "The undoped values hang on the gap, and the coefficient above all on the assumption that electrons and holes have the same relaxation time. At 600 K they hold only for a perfect crystal, since a real one's defects can outnumber so few carriers. At 300 K the gap is too wide for the sums to give them.", "A null Seebeck coefficient at one doping is where the Fermi level would lie over 0.5 eV beyond the gap, which wasn't calculated.", "The remaining notes are on the crystal's structure and ground state.", "In r²SCAN, a gap as narrow as this crystal's is often half the real one, or less."]}, "run_times": {"this_property": ["Our DFT code, r²SCAN single point with band energies, 8 runs (2 atoms, 9×9×9 k-mesh): from 3 s (bands at 4 k-points) to 5 s (bands at 37 k-points) on 4 vCPUs (AMD EPYC), summing to 35 s.", "Gaussian-process model of a hybrid's correction to the bands, 3 runs: 1 to 2 s each on 4 vCPUs (AMD EPYC), summing to 5 s.", "Our DFT code, HSE06 single point with band energies, 2 runs (2 atoms, 6×6×6 k-mesh, light settings): 44 s (bands at 20 k-points) and 46 s (bands at 28 k-points) on 16 vCPUs (AMD EPYC).", "BoltzTraP2, band interpolation and Boltzmann transport (2 atoms, 4 bands, 189 irreducible k-points): 27 s on 4 vCPUs (AMD EPYC).", "BoltzTraP2, band interpolation and search for valleys (2 atoms, 4 bands, 189 irreducible k-points): 32 s on 4 vCPUs (AMD EPYC).", "Together these used 31 vCPU-minutes."]}}